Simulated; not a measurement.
{"formula": "Rb3FeF6", "space_group": "Fm-3m", "property": "surface energy and band edges", "of": {"face": "(1 0 0)", "terminations": ["F, with 2 Rb at 0.33 Å beneath it as cut", "RbFeF4, with F at 1.94 Å beneath it as cut"]}, "method": {"name": "r²SCAN+U (U = 2.5 eV on Fe) on a slab", "program": "dft"}, "notes": ["The cut breaks 21.8 Rb–F (2.61 to 3.23 Å) and 2.4 Fe–F (1.94 Å) bonds per nm², for the two new faces together.", "The slab's two sides differ, so its energy and stress are their means, and any pair of numbers is in the order of the terminations.", "With a U, the d or f electrons at a face may have several states, and no other was sought.", "The slab is bare and stoichiometric. A learned potential (PET-OMat) chose its cut and starting positions, from which r²SCAN+U relaxed it, with its middle held.", "The remaining notes are on the crystal's structure and ground state.", "In our tests on five chlorides and bromides, the gap in r²SCAN with a U was up to 1.5 eV too narrow. We have tested no fluoride, whose gap may be several eV too narrow.", "r²SCAN+U can choose the wrong magnetic order, or give one to a crystal that really has none."], "caution": "Some of these results are doubtful; see the notes after them.", "structure": {"cell": {"a": 9.096}, "sites": [["Rb", "4a", 0, 0, 0], ["Rb", "8c", 0.25, 0.25, 0.25], ["Fe", "4b", 0.5, 0.5, 0.5], ["F", "24e", 0.2869, 0, 0]], "relaxed_in": "r²SCAN+U (U = 2.5 eV on Fe)", "starting_structure": "a calculated one from the Materials Cloud three-dimensional crystals database, as copied in the data set Massive Atomic Diversity", "slab": {"atoms": 100, "thickness_A": 22.7, "surface_cell": {"a": 6.43, "b": 12.86, "gamma": 90.0}}}, "values": {"mean_surface_energy_J_per_m2": null, "ionisation_energy_eV": null, "electron_affinity_eV": null}, "ground_state": {"method": "r²SCAN+U", "program": "dft", "energy_above_hull_meV_per_atom": 18, "magnetic_order": "antiferromagnetic", "kind_of_order_is_decided_in_this_method": false}, "notes_on_the_results": {"notes": ["More than 3.5 Å below the face, neighbouring atoms move 0.9 Å against each other as the slab relaxes, so it may no longer be a piece of this crystal. So its figures are unreliable, and none is given as a value.", "The remaining notes are on the crystal's structure and ground state.", "The crystal lies 18 meV per atom above another structure of this formula, one built by analogy with a form of Na₃FeF₆, in space group P2_1/c.", "The magnetic order is undecided, since the lowest states are too close to rank with confidence.", "The gap depends on the order: in r²SCAN+U and on the same k-points, another state, with a net moment of 5.0 μB per formula unit, has a gap that is 0.16 eV narrower."], "on_the_method": {"known_error": "None applies, since it gives no value."}}, "run_times": {"this_property": ["The learned potential PET-OMat, first guess at the structure, which DFT may not use (20 atoms): 9 s on 4 vCPUs (AMD EPYC).", "The learned potential PET-OMat, screening and relaxations of candidate slabs, 4 runs: from 2.1 min (at most 96 atoms, 1 face) to 6.6 min (at most 96 atoms, 5 faces) on 16 vCPUs, summing to 17 min.", "r²SCAN+U single point, 10 runs (spin-polarised): from 10 s (40 atoms, 24 k-points) to 4.0 min (100 atoms, 8 k-points, cell with vacuum) on 16 vCPUs, summing to 16 min.", "r²SCAN+U single point, 2 runs (20 atoms, spin-polarised): 27 s (32 k-points) and 44 s (48 k-points) on 4 vCPUs (Intel Xeon).", "r²SCAN+U relaxation in a fixed cell, 8 runs (spin-polarised, cell with vacuum): from 82 s (120 atoms, 4 k-points, 8 steps) to 7.3 min (100 atoms, 6 k-points, 8 steps) on 16 vCPUs, summing to 27 min.", "r²SCAN+U single point with band energies, 4 runs (bands at 14 k-points, spin-polarised, cell with vacuum): from 5.0 min (100 atoms, 8 k-points) to 8.4 min (120 atoms, 4 k-points) on 16 vCPUs (Intel Xeon), summing to 26 min.", "r²SCAN+U single point with band energies, 2 runs (20 atoms, bands at 1 k-point, spin-polarised): 13 s (16 k-points) and 15 s (25 k-points) on 4 vCPUs (Intel Xeon).", "HSE06 single point with band energies (20 atoms, 16 k-points, bands at 2 k-points, spin-polarised): 39 s on 16 vCPUs (AMD EPYC).", "Together these used 23 vCPU-hours.", "These runs were for 4 cuts of its faces together."]}}